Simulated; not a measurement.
{"formula": "Ca2Zn2Ga", "space_group": "C2/m", "property": "plasma frequency and Fermi velocity", "method": {"name": "r²SCAN", "program": "The DFT code and BoltzTraP2 26.3.1", "known_error": "In our tests on 28 metals, its plasma frequencies missed the measured ones by 13% in the median and were mostly too high, most of all in the magnets Fe and FeSn, at 1.7 and 2.6 times the measured."}, "notes": ["BoltzTraP2 interpolated the bands from 1876 irreducible k-points. The sums over the Fermi surface are at 300 K, without spin–orbit coupling. The plasma frequency is Drude's, unscreened. All electrons are taken to have one mean free path λ, which isn't calculated. Correlations that make electrons heavier are left out."], "values": {"plasma_frequency_eV": 3.79, "rms_fermi_velocity_1e5_m_per_s": 4.87, "resistivity_times_mean_free_path_1e-16_ohm_m2": 17.8, "lowest_plasma_frequency_eV": 2.67, "highest_plasma_frequency_eV": 4.8, "resistivity_times_mean_free_path_along_best_axis_1e-16_ohm_m2": 11.4, "resistivity_times_mean_free_path_along_worst_axis_1e-16_ohm_m2": 31.3}, "structure": {"cell": {"a": 10.719, "b": 4.423, "c": 10.883, "beta": 117.3}, "sites": [["Ca", "4i", 0.0199, 0, 0.3406], ["Ca", "4i", 0.1991, 0, 0.1121], ["Zn", "4i", 0.3586, 0, 0.4411], ["Zn", "4i", 0.4979, 0, 0.115], ["Ga", "4i", 0.2721, 0, 0.6542]], "relaxed_in": "r²SCAN", "starting_structure": "a calculated one from the Alexandria database"}, "ground_state": {"method": "r²SCAN", "program": "dft", "energy_above_hull_meV_per_atom": 23, "magnetic_order": "none"}, "notes_on_the_results": {"notes": ["The plasma frequency is 4.80 eV along b, 3.59 at 11° from the normal to the ab plane and 2.67 at 11° from a, with a root mean square of 3.79. On their own k-mesh, these sums have 0.53 states per eV and atom at the Fermi level.", "The resistivity times λ is 11.4 × 10⁻¹⁶ Ω m² along b, 20.4 at 14° from the normal to the ab plane and 31.3 at 14° from a, with a harmonic mean of 17.8."]}, "run_times": {"this_property": ["r²SCAN single point with band energies, 7 runs (10 atoms, 240 k-points): from 14 s (bands at 128 k-points) to 55 s (bands at 1,876 k-points) on 16 vCPUs (AMD EPYC), summing to 3.0 min.", "BoltzTraP2, band interpolation and Boltzmann transport, 4 runs (10 atoms, 6 bands): from 4 s (128 irreducible k-points) to 23 s (1,876 irreducible k-points) on 4 vCPUs (AMD EPYC), summing to 36 s.", "Together these used 51 vCPU-minutes."]}}